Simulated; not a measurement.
{"material": "Zr on AlAs(001)", "family": "semiconductors under one contact", "design": {"semiconductor": "AlAs", "face": "(001)", "contact": "Zr"}, "name": "Zr on AlAs(001)", "semiconductor": "AlAs", "semiconductor_face": "(001)", "contact": "Zr", "contact_structure": "hcp", "contact_space_group": "P6_3/mmc", "spin": "none, so any magnetic order is left out", "terminating_element": null, "segregated_element": null, "method": "Periodic cells of alternating semiconductor and contact, each with two interfaces and its own orientation of the contact, which takes the strain. The learned potential PET-MAD chose each cell's endings and arrangement. Our DFT code then relaxed all but the semiconductor's middle in r²SCAN (PAW, 480 eV). A barrier joins r²SCAN's Fermi level to the bulk's HSE06 band edges through the electrostatic potential in that middle, with spin–orbit coupling in the valence edge. It and the interface energy are means of the cell's two interfaces. The interface energy is against the bulk semiconductor and the strained contact, whose strain energy is the learned potential's, at the chemical potentials given, which are in the middle of any range that is left free, and against the pure element for any added atoms. That with no reservoir has each cell at the potentials that favour it least, of those that the two crystals allow. A relaxation has settled once its forces are under 0.12 eV/Å and the next step promises under 0.03 eV, or once they are under 0.35 eV/Å and two steps have gained under 0.03 eV.", "check_against_measurements": {"summary": "The calculated electron barriers were compared with 84 published values, for cleanly laid metals and a few silicides on 16 semiconductors, and their difference between two semiconductors under one contact was 0.42 eV off (root mean square), or 0.38 eV without two partly finished cases. Diamond, SiC, GaN and ZnO were then set aside, as their barriers had been 0.6 to 1.2 eV off in separate checks of changing the contact, and on the other eleven it was 0.30 eV off, against 0.58 eV for predicting none, with barriers that were 0.16 eV too low on average, and nearly 0.4 eV on ZnS, ZnTe and CdTe. The difference between two contacts on one III–V crystal was worse than predicting none, and so was that between two nitrides or other such compounds on Si or Ge. On Ge, counting a later comparison, six of the seven contacts that were calculated under 0.35 eV measure 0.49 to 0.60. The ordered alloys, InAs, GaSb, AlSb, AlP, BP, BAs, BeTe, CdSe, the polar faces of CdS, compound contacts on any of these but Si and Ge, hole barriers, interface energies and the effect of changing the face are unchecked.", "properties": {"electron barrier": {"bar": "missed, with an error in a change of 0.42 eV, against a bar of 0.40 and 1.50 for predicting no change, once two partly finished cases are counted", "least_change_taken_as_resolved": "0.45 eV"}}, "failed": {"a barrier's change between two contacts on one III–V crystal": "an error in a change of 0.22 eV, against a bar of 0.40 and 0.17 for predicting no change", "a barrier's change between two nitrides or other such compounds on Si or Ge": "an error in a change of 0.36 eV, against a bar of 0.40 and 0.26 for predicting no change"}}, "notes": ["arsenic's chemical potential is against its layers as r²SCAN relaxed them, which lie much further apart than in grey arsenic", "every interface is clean and at 0 K; the search lets the outer 3 to 4 Å of each crystal mix, which for a reactive metal can take up most or all of the contact, as that may be only 11 Å thick", "the search is short and can miss the lowest arrangement, and the barriers have no image lowering or band bending", "the k-mesh is shifted to leave out the zone's centre, so states at a band's very edge aren't sampled; a negative barrier means that the Fermi level lies in the band, and its size is rough", "VASP supplied the band edges' small steps from the k-mesh to the true extrema, and the spin–orbit shift"], "caution": "Some of these results are doubtful; see the notes after them.", "electron_barrier_eV": 0.37, "hole_barrier_eV": 1.62, "hse06_band_gap_eV": 1.99, "interface_energy_J_per_m2": -1.3, "interface_energy_with_no_reservoir_J_per_m2": -0.88, "values_are": "means over the cells", "cells_without_a_result": 0, "barrier_standard_error_eV": 0.14, "barrier_standard_error_is": "from the 0.14 eV by which such a contact's cells usually scatter", "chemical_potentials_against_the_elements_eV": {"Al": -0.63, "As": -0.63, "Zr": 0.0}, "cells": [{"contact_face": "(0001)", "contact_strains_percent": [5.0, 1.0], "area_angstrom2": 48.3, "formula": "Al24As28Zr31", "electron_barrier_eV": 0.37, "hole_barrier_eV": 1.62, "interface_energy_J_per_m2": -1.3, "k_mesh": [6, 4, 1], "largest_force_eV_per_angstrom": 0.084, "relaxation_settled": true, "thickest_mixed_layer_angstrom": 3.5, "contact_atoms": 31, "contact_atoms_over_3.6_angstrom_from_the_semiconductors": 10, "structure_from_the_learned_potential": {"lattice_angstrom": [[4.014, 4.014, 0.0], [-8.028, 4.014, 0.0], [-0.944, -1.681, 38.268]], "species": ["Zr", "Zr", "Zr", "Zr", "Zr", "As", "As", "As", "Zr", "Zr", "Zr", "Zr", "Zr", "Al", "Al", "Al", "As", "As", "As", "Al", "Al", "Al", "As", "As", "As", "Al", "Al", "Al", "As", "As", "As", "Al", "Al", "Al", "As", "As", "As", "Al", "Al", "Al", "As", "As", "As", "Al", "Al", "Al", "As", "As", "As", "Al", "Al", "Al", "As", "As", "As", "Al", "Al", "Al", "Zr", "Zr", "As", "Zr", "Zr", "Zr", "Zr", "As", "As", "As", "Zr", "Zr", "Zr", "Zr", "Zr", "Zr", "Zr", "Zr", "Zr", "Zr", "Zr", "Zr", "Zr", "Zr", "Zr"], "cartesian_positions_angstrom": [[-1.037, 0.518, -15.189], [-2.38, 6.38, -15.131], [-0.12, 4.093, -14.885], [-6.233, 5.532, -14.756], [-3.407, 3.276, -14.519], [-1.779, 4.689, -12.858], [1.62, 3.552, -12.826], [-5.354, 3.988, -12.705], [-3.89, 6.542, -12.616], [-1.092, 2.026, -12.513], [-3.337, 3.848, -10.841], [0.213, 4.675, -10.786], [-6.442, 5.679, -10.778], [-1.876, 6.505, -10.447], [-4.351, 7.715, -10.266], [-1.367, 2.077, -9.763], [1.86, 3.803, -8.602], [-1.907, 4.195, -8.547], [-5.991, 4.162, -8.566], [4.007, 3.979, -7.162], [-3.997, 4.047, -7.125], [-0.027, 3.996, -7.014], [-4.015, 6.029, -5.694], [-0.019, 1.954, -5.697], [-3.994, 2.038, -5.7], [-2.007, 2.007, -4.257], [-2.007, 6.021, -4.257], [2.007, 2.007, -4.257], [-2.007, 4.014, -2.838], [-6.021, 4.014, -2.838], [2.007, 4.014, -2.838], [0.0, 0.0, -1.419], [0.0, 4.014, -1.419], [-4.014, 4.014, -1.419], [0.0, 2.007, 0.0], [-4.014, 2.007, 0.0], [-4.014, 6.021, 0.0], [-2.007, 6.021, 1.419], [2.007, 2.007, 1.419], [-2.007, 2.007, 1.419], [-6.021, 4.014, 2.838], [2.007, 4.014, 2.838], [-2.007, 4.014, 2.838], [0.0, 4.014, 4.257], [-4.014, 4.014, 4.257], [0.0, 0.0, 4.257], [-3.998, 2.01, 5.677], [-4.061, 6.005, 5.703], [0.034, 2.018, 5.715], [-2.018, 5.984, 7.014], [-1.993, 2.032, 7.074], [2.005, 2.035, 7.204], [-6.041, 3.896, 8.474], [2.018, 4.128, 8.577], [-1.882, 4.034, 8.592], [-3.994, 3.861, 9.874], [0.071, 0.216, 10.031], [0.106, 3.914, 10.21], [-2.046, 2.064, 10.822], [-1.942, 6.041, 10.871], [-4.691, 5.951, 10.861], [0.999, 1.911, 12.152], [-3.745, 3.97, 12.822], [-0.047, 4.589, 12.984], [-4.527, 7.596, 13.006], [-1.547, 2.177, 13.538], [-2.149, 6.145, 13.678], [-5.511, 5.355, 14.217], [0.448, 1.832, 15.638], [-1.814, 4.108, 15.716], [1.427, 4.831, 15.815], [-4.887, 3.278, 15.86], [-4.03, 6.527, 16.065], [-6.667, 4.044, 18.298], [-3.511, 4.542, 18.433], [-1.216, 2.245, 18.246], [1.883, 3.188, 18.391], [-0.439, 5.504, 18.331], [-4.158, 6.488, 20.65], [-5.136, 3.221, 21.03], [1.371, 5.138, 20.953], [0.545, 1.545, 20.801], [-1.501, 4.062, 20.841]]}, "structure_relaxed_in_r2scan": {"lattice_angstrom": [[4.014, 4.014, 0.0], [-8.028, 4.014, 0.0], [-0.917, -1.457, 38.041]], "species": ["Zr", "Zr", "Zr", "Zr", "Zr", "As", "As", "As", "Zr", "Zr", "Zr", "Zr", "Zr", "Al", "Al", "Al", "As", "As", "As", "Al", "Al", "Al", "As", "As", "As", "Al", "Al", "Al", "As", "As", "As", "Al", "Al", "Al", "As", "As", "As", "Al", "Al", "Al", "As", "As", "As", "Al", "Al", "Al", "As", "As", "As", "Al", "Al", "Al", "As", "As", "As", "Al", "Al", "Al", "Zr", "Zr", "As", "Zr", "Zr", "Zr", "Zr", "As", "As", "As", "Zr", "Zr", "Zr", "Zr", "Zr", "Zr", "Zr", "Zr", "Zr", "Zr", "Zr", "Zr", "Zr", "Zr", "Zr"], "cartesian_positions_angstrom": [[-1.088, 0.208, -15.102], [-2.388, 6.341, -14.984], [-0.159, 4.215, -14.677], [-6.501, 5.469, -14.586], [-3.524, 3.302, -14.258], [-1.86, 4.655, -12.629], [1.519, 3.492, -12.659], [-5.546, 3.9, -12.569], [-4.019, 6.389, -12.568], [-1.247, 1.983, -12.499], [-3.563, 3.803, -10.688], [0.084, 4.663, -10.624], [-6.675, 5.576, -10.709], [-2.153, 6.458, -10.316], [-4.771, 7.809, -10.505], [-1.458, 2.122, -9.68], [1.89, 3.869, -8.48], [-1.96, 4.289, -8.491], [-5.974, 4.161, -8.513], [4.029, 3.993, -7.161], [-4.0, 4.04, -7.097], [-0.054, 4.003, -7.019], [-4.009, 6.036, -5.672], [-0.016, 1.964, -5.681], [-3.995, 2.029, -5.676], [-2.007, 2.007, -4.257], [-2.007, 6.021, -4.257], [2.007, 2.007, -4.257], [-2.007, 4.014, -2.838], [-6.021, 4.014, -2.838], [2.007, 4.014, -2.838], [0.0, 0.0, -1.419], [0.0, 4.014, -1.419], [-4.014, 4.014, -1.419], [0.0, 2.007, 0.0], [-4.014, 2.007, 0.0], [-4.014, 6.021, 0.0], [-2.007, 6.021, 1.419], [2.007, 2.007, 1.419], [-2.007, 2.007, 1.419], [-6.021, 4.014, 2.838], [2.007, 4.014, 2.838], [-2.007, 4.014, 2.838], [0.0, 4.014, 4.257], [-4.014, 4.014, 4.257], [0.0, 0.0, 4.257], [-4.001, 2.011, 5.667], [-4.059, 6.002, 5.675], [0.021, 2.017, 5.695], [-2.027, 5.97, 7.018], [-1.999, 2.031, 7.091], [2.005, 2.029, 7.172], [-6.062, 3.907, 8.428], [2.056, 4.099, 8.541], [-1.821, 4.04, 8.563], [-3.99, 3.83, 9.801], [0.061, 0.202, 10.025], [0.237, 3.882, 10.271], [-2.01, 2.141, 10.827], [-1.946, 5.991, 10.812], [-4.702, 5.9, 10.829], [1.044, 1.745, 12.285], [-3.727, 3.993, 12.731], [-0.057, 4.579, 12.954], [-4.754, 7.592, 12.956], [-1.568, 2.199, 13.522], [-2.174, 6.21, 13.566], [-5.331, 5.347, 14.345], [0.449, 1.828, 15.559], [-1.781, 4.1, 15.658], [1.318, 4.926, 15.823], [-4.978, 3.217, 15.837], [-4.172, 6.688, 16.285], [-6.535, 4.201, 18.325], [-3.458, 4.485, 18.289], [-1.209, 2.156, 18.193], [1.682, 3.321, 18.54], [-0.525, 5.612, 18.404], [-4.072, 6.471, 20.494], [-5.176, 3.456, 21.049], [1.254, 5.247, 21.098], [0.322, 1.53, 20.764], [-1.567, 4.084, 20.732]]}}], "notes_on_the_results": {"notes": ["in cell 1 the two interfaces together are rich in the semiconductor's anions, as the search could choose among a face's endings and add atoms; a real contact with fewer to draw on could have another barrier", "in its cell the two crystals have mixed, so the interface isn't abrupt: the barrier there is that of the mixed layer found, and not of the contact's own crystal and face, and the interface energy includes the heat of that reaction, as far as this thin cell and short search let it go", "the search could add or remove atoms at the chemical potentials given, as if from a reservoir, and the interface energy includes what that gained; had the two crystals been their only source, with pure elements left over, the same cells would give −0.88 J/m², or less if those elements reacted in turn"]}, "run_times": ["structure search with the learned potential PET-MAD, 2 runs (83 to 141 atoms): 351 to 651 s each on 16 vCPUs (AMD EPYC, Intel Xeon).", "r²SCAN relaxation in our DFT code (83 atoms): 193 s on 16 vCPUs (AMD EPYC).", "r²SCAN single point in our DFT code (83 atoms): 602 s on 16 vCPUs (Intel Xeon)."]}